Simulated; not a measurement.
{"formula": "Pa2SCl8", "space_group": "C2/m", "property": "refractive index and optical absorption", "method": {"name": "r²SCAN+rVV10 by independent particles, moved to HSE06's gap, without excitons, local fields, phonons or spin–orbit coupling", "program": "dft", "known_error": "In our tests on 54 crystals with direct gaps over 1.2 eV, it missed the refractive index measured below the gap by 3% on average, while Abbe numbers were about a quarter too high, and absorption near the edge was often only half the measured."}, "notes": ["Local fields would lower the index and the absorption most for light polarised perpendicular to its layers. In our tests on four layered semiconductors, that index less the one within the layers was 0.2 to 0.6 too high, so a large birefringence may be half the real one, and a small one many times too small or of the wrong sign. If p, d or f levels of Pa form a band edge, spin–orbit coupling mixes them, which can brighten a weak or forbidden transition, though not one that parity forbids, and can shrink the spread between polarisations. r²SCAN+rVV10 misplaces the f levels of Pa, so the transitions from or to them are unreliable.", "The onsets share the error of HSE06's gap. In our three tests on gaps that end in an empty f level, HSE06 without spin–orbit coupling lay 0 to 1.1 eV above the measured optical gap.", "The remaining notes are on the crystal's structure and ground state.", "Few compounds of Pa have been made, so a missing competing phase is likelier than usual.", "Where empty 5f levels set the gap, that in r²SCAN+rVV10 can be far narrower than a hybrid functional's, and we haven't tested it against measurement.", "With spin–orbit coupling a gap in r²SCAN+rVV10 is usually too narrow, so it needn't be nearer the real one than the gap without."], "caution": "Some of these results are doubtful; see the notes after them.", "values": {"refractive_index_at_long_wavelengths": 1.97, "electronic_permittivity": 3.9, "refractive_index_at_589_nm": 2.18, "refractive_index_at_589_nm_by_polarisation": {"perpendicular to the ab plane": 1.96, "along b": 2.03, "along a": 2.49}, "birefringence_at_long_wavelengths": 0.252, "birefringence_at_589_nm": 0.532, "abbe_number": null, "onset_of_direct_absorption_at_1_per_μm_eV": 2.67, "onset_above_band_gap_eV": 0.01, "onset_of_direct_absorption_at_10_per_μm_eV": 2.71, "direct_absorption_at_589_nm_per_μm": 0, "efficiency_of_an_ideal_solar_cell_0.5_μm_thick_by_direct_absorption_percent": 9.3}, "structure": {"cell": {"a": 13.462, "b": 8.405, "c": 7.291, "beta": 113.3}, "sites": [["Pa", "4i", 0.1931, 0, 0.0058], ["S", "2a", 0, 0, 0], ["Cl", "4i", 0.1286, 0, 0.6372], ["Cl", "4i", 0.2903, 0, 0.3761], ["Cl", "8j", 0.139, 0.313, 0.003]], "relaxed_in": "r²SCAN+rVV10", "starting_structure": "a calculated one from the Alexandria database"}, "ground_state": {"method": "r²SCAN+rVV10", "program": "dft", "energy_above_hull_meV_per_atom": 58, "magnetic_order": "none"}, "notes_on_the_results": {"notes": ["Every transition is moved up by 0.82 eV, which makes the least direct gap 2.67 eV, as in HSE06. That is also its band gap, to within 0.02 eV.", "The transition across r²SCAN+rVV10's least direct gap, at Γ, is weak: its Kane energy 2|p|²/m is 0.70 eV, as a mean over polarisations. No transition at that point up to 3.0 eV higher has a mean Kane energy of 1 eV. But absorption is strong just above that gap, so the transition across the least direct gap doesn't describe the edge.", "Some polarisation reaches 1 per μm at 2.67 eV, and at 3.12 eV all of them do, a spread of 0.45 eV. The first polarisation lies along a and the last nearly perpendicular to the ab plane, 87° apart.", "Up to 10 eV, the mean ε₂, smoothed by 0.1 eV, has 7 peaks, of which the lowest in energy and the most prominent are 4.7 at 2.9 eV, 2.9 at 4.6 eV, 3.2 at 6.9 eV and 2.6 at 7.6 eV.", "The mean index rises by 0.3793 from 656 to 486 nm, for an Abbe number of 3.1, which doesn't count, since the crystal absorbs at or near those wavelengths.", "Sunlight (AM1.5G) offers 4.4 mA/cm² above the band gap of 2.66 eV, of which a film 500 nm thick on a mirror, with no reflection at its front, absorbs 4.3. With only the radiative loss of a perfect absorber with that gap, a film's efficiency would be 9.3%.", "Spin–orbit coupling, which is left out, narrows the least direct gap by 0.19 eV, and may move the onsets by as much.", "The remaining notes are on the crystal's structure and ground state.", "The crystal's relaxation moved far from the starting structure."]}, "run_times": {"this_property": ["HSE06 single point with band energies (11 atoms, 30 k-points, bands at 7 k-points): 3.2 min on 16 vCPUs (Intel Xeon).", "r²SCAN+rVV10 single point with independent-particle optics (11 atoms, 48 k-points, 12-point k-mesh for the optics, 133 bands, k·p interpolation between the k-points): 1.7 min on 4 vCPUs (Intel Xeon).", "r²SCAN+rVV10 single point with independent-particle optics (11 atoms, 48 k-points, 1 k-point for the optics, 47 empty bands): 59 s on 4 vCPUs (Intel Xeon).", "Together these used 61 vCPU-minutes."]}}